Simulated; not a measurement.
{"series": "Ions by the loss of X from Zr(PH3)X4, in the gas", "what_changes": "the ligand X", "about": "These values are gathered from the members' own records, and the series may have further members that aren't given here. A pair of members is compared in the methods that have both. The methods disagree on it if two put it in opposite orders, each by more than any stated margin, and it's otherwise too close to tell if one is within that margin. Signs are counted likewise. A percentage is null where the mean size is within the margin. Agreement between methods doesn't show that they're right.", "quantities": [{"quantity": "the threshold at 0 K of dissociative attachment, with the electron on what is lost, in eV"}, {"quantity": "the threshold at 0 K of dissociative ionisation, in eV", "methods_and_checks": ["A threshold is the least energy that an electron has to bring for the parts at rest, with no barrier or resonance calculated, and a negative one means that the step gives out energy. Single points in PySCF, in a triple-zeta basis with diffuse functions (quadruple zeta for CCSD(T)), on ωB97X-D3(BJ) structures, with a shared spin–orbit shift and, unless the value is vertical, zero-point energy. A member may never have been made. Each ion has the lowest form that any start reached. Other isomers weren't searched for, and may lie lower. The check that follows covers only the members that are marked as within it. On 16 measured thresholds of dissociative ionisation (of halomethanes, three hydrides and three carbonyls), ωB97M-V is off by a mean of 0.25 eV (2.1%), which passes the limit of 3% that was set beforehand, as do its trends."], "members": [{"member": "e⁻ + ZrF4(PH3) → ZrF3(PH3)⁺ + F + 2 e⁻ (X = F)", "ωB97M-V": 12.92, "PBE0-D3(BJ)": 12.73, "r²SCAN-D4": 12.88, "B2GP-PLYP-D3(BJ)": 12.87, "CCSD(T)": 12.96}, {"member": "e⁻ + ZrCl4(PH3) → ZrCl3(PH3)⁺ + Cl + 2 e⁻ (X = Cl)", "ωB97M-V": 11.17, "PBE0-D3(BJ)": 11.09, "r²SCAN-D4": 11.14, "B2GP-PLYP-D3(BJ)": 11.13, "CCSD(T)": 11.14}, {"member": "e⁻ + Zr(OMe)4(PH3) → Zr(OMe)3(PH3)⁺ + OCH3 + 2 e⁻ (X = OMe, methoxo)", "ωB97M-V": 9.35, "PBE0-D3(BJ)": 9.14, "r²SCAN-D4": 9.15, "B2GP-PLYP-D3(BJ)": 9.31}], "agreement": {"margin": 0.05, "all methods": {"on_each_member's_sign": {"agree": 3, "disagree": 0}, "on_each_pair's_order": {"agree": 3, "disagree": 0}}, "PBE0-D3(BJ) against ωB97M-V": {"on_each_member's_sign": {"agree": 3, "disagree": 0}, "on_each_pair's_order": {"agree": 3, "disagree": 0}, "mean_difference": -0.16, "mean_absolute_difference_as_percent_of_the_mean_size": 1.4, "mean_absolute_difference_in_changes_between_members_as_percent_of_their_mean_size": 3.6}, "r²SCAN-D4 against ωB97M-V": {"on_each_member's_sign": {"agree": 3, "disagree": 0}, "on_each_pair's_order": {"agree": 3, "disagree": 0}, "mean_difference": -0.09, "mean_absolute_difference_as_percent_of_the_mean_size": 0.8, "mean_absolute_difference_in_changes_between_members_as_percent_of_their_mean_size": 4.8}, "B2GP-PLYP-D3(BJ) against ωB97M-V": {"on_each_member's_sign": {"agree": 3, "disagree": 0}, "on_each_pair's_order": {"agree": 3, "disagree": 0}, "mean_difference": -0.0433, "mean_absolute_difference_as_percent_of_the_mean_size": 0.4, "mean_absolute_difference_in_changes_between_members_as_percent_of_their_mean_size": 0.3}, "CCSD(T) against ωB97M-V": {"on_each_member's_sign": {"agree": 2, "disagree": 0}, "on_each_pair's_order": {"agree": 1, "disagree": 0}, "mean_difference": 0.005, "mean_absolute_difference_as_percent_of_the_mean_size": 0.3, "mean_absolute_difference_in_changes_between_members_as_percent_of_their_mean_size": 4.0}}}, {"quantity": "the threshold at 0 K of dissociative attachment, with the electron on what remains, in eV"}]}